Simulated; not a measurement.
{"formula": "LaNb3O9", "space_group": "C2", "property": "orbital make-up of the electronic states", "method": {"name": "r²SCAN, with Löwdin's projections of the states", "program": "our DFT code", "known_error": "In our tests on 61 crystals, our DFT code and VASP agreed within 0.05 eV on a centre and 1 point on a share nine times in ten, but another choice of orbitals often changes a share by 10 to 60% of itself, and typically moves a centre by 0.1 eV, or by 0.3 for an early metal's d and 0.7 for a metal's p."}, "notes": ["Our DFT code projects the states on free atoms' orbitals, made orthogonal by Löwdin's method, and our own script averages over energy, so counts and shares are approximate.", "A shell's centre is the mean energy of the middle 80% of its filled states, over all its element's atoms, and its marks are the means around their 10% and 90% points. Its count includes its share of the bonds, so a formally empty shell has one too.", "What a shell has below the lowest energy that is counted, as in the 2s bands of N, O and F, is left out, so its count can be short.", "Energies are from the valence-band top, and states are counted down to −12 eV. A shell may have gaps between its marks, so its centre is a mean and needn't be a level. Weight in a distant band can pull a mark far out, and the centre too.", "The shares of the highest filled and the lowest empty state are means over any states that are degenerate with them. Those within 0.3 eV can differ, since a flatter band nearby can outweigh that state.", "The rest of the states lies in shells that aren't named, such as most elements' outer s, or in no orbital, as between the atoms. Most metals' empty p shells aren't projected on, so their neighbours' counts and shares take in part of that weight.", "The d shell of La is wide enough to take in part of the neighbours' states, so its weight in the filled states can be too high.", "The f shell of La is empty in the free atom, so its count is mixed in from other states, and its weight in the filled states depends much on the projection.", "The remaining notes are on the crystal's structure and ground state.", "The gap in r²SCAN is typically 20 to 30% too narrow, by our tests."], "caution": "The crystal's structure or ground state is in some doubt; see the notes after the results.", "values": {"filled_shells": {"La 5d": {"electrons_per_atom": 1.0, "centre_eV": -2.8, "lower_mark_eV": -4.6, "upper_mark_eV": -0.9}, "La 4f": {"electrons_per_atom": 0.2, "centre_eV": -1.67, "lower_mark_eV": -3.7, "upper_mark_eV": -0.4}, "Nb 4d": {"electrons_per_atom": 2.4, "centre_eV": -3.81, "lower_mark_eV": -5.3, "upper_mark_eV": -2.1}, "O 2p": {"electrons_per_atom": 4.8, "centre_eV": -2.34, "lower_mark_eV": -4.6, "upper_mark_eV": -0.6}}, "shares_within_0.3_eV_of_the_valence_band_top_percent": {"O 2p": 96, "La 5d": 1, "La 4f": 1, "Nb 4d": 1, "the rest": 1}, "shares_within_0.3_eV_of_the_conduction_band_bottom_percent": {"Nb 4d": 85, "O 2p": 11, "La 4f": 1, "La 5d": 1, "the rest": 2}, "shares_of_the_highest_filled_state_percent": {"O 2p": 97, "La 4f": 1, "the rest": 1}, "shares_of_the_lowest_empty_state_percent": {"Nb 4d": 89, "O 2p": 8, "La 4f": 1, "La 5d": 1, "the rest": 1}}, "structure": {"cell": {"a": 16.776, "b": 5.578, "c": 9.688, "beta": 125.5}, "sites": [["La", "4c", 0.1691, 0, 0.3373], ["Nb", "4c", 0.0755, 0.501, 0.4109], ["Nb", "4c", 0.0844, 1.0042, 0.9174], ["Nb", "4c", 0.2479, 1.0007, 0.762], ["O", "2a", 0, 0.9838, 0], ["O", "2b", 0, 0.4761, 0.5], ["O", "4c", 0.0092, 0.2203, 0.2527], ["O", "4c", 0.009, 0.7403, 0.249], ["O", "4c", 0.164, 0.7403, 0.0972], ["O", "4c", 0.1659, 0.2214, 0.0984], ["O", "4c", 0.1662, 0.978, 0.8364], ["O", "4c", 0.1734, 0.2219, 0.5761], ["O", "4c", 0.1736, 0.7238, 0.5767], ["O", "4c", 0.1751, 0.4663, 0.3512]], "relaxed_in": "r²SCAN", "starting_structure": "a calculated one from the Alexandria database"}, "ground_state": {"method": "r²SCAN", "program": "our DFT code", "energy_above_hull_meV_per_atom": 25, "magnetic_order": "none"}, "notes_on_the_results": {"notes": ["The remaining notes are on the crystal's structure and ground state.", "The crystal lies 25 meV per atom above another structure of this formula, one from Alexandria in space group P2_1/m."]}, "run_times": {"this_property": ["Our DFT code, r²SCAN single point with density of states (26 atoms, 5×5×5 k-mesh, 12×12×12 k-mesh for the density of states): 4.4 min on 16 vCPUs (AMD EPYC)."]}}